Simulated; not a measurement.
{"formula": "Hf3Ti2In", "space_group": "Cmmm", "property": "relaxed structure and formation energy", "method": {"name": "r²SCAN", "program": "dft", "known_error": "On alloys and other crystals with few anions or none in our tests, it missed measured formation enthalpies by 0.05 eV per atom and volumes by 1.5% on average. Its competing phases and elements may have used any of our builds. Put on one zero, their energies agreed within 0.13 meV per atom in nine of ten, but about one magnetic run in fifty ended in another state."}, "notes": ["A learned potential took the relaxation's first steps, and DFT finished it. No distortion of lower symmetry was looked for, except any that an order of spins or orbitals brings, so the crystal may be unstable against one.", "The values with spin–orbit coupling rest on a further run, with no atom moved and the spins started along c. All the others leave it out.", "The hull is built from a list of measured and predicted phases of these elements, in the same method. Most of those were relaxed by a learned potential and then loosely by DFT, which in a few left the potential's cell as it was.", "In our tests the cohesive energies of 22 transition metals missed by 0.4 eV per atom on average, and a compound carries its elements' errors in proportion.", "The states at the Fermi level are averaged over about 0.1 eV.", "A label such as Hf1 counts that element's sites, in the structure's order.", "The formation energy is relative to hcp Hf, ω-Ti (lower in r²SCAN than its usual form) and tetragonal In.", "Our list of phases has no other structure of this formula, so none was compared.", "r²SCAN can give a metal moments that are too large, or that the real one lacks, and can choose the wrong order."], "structure": {"cell": {"a": 4.574, "b": 13.833, "c": 3.909}, "sites": [["Hf", "2a", 0, 0, 0], ["Hf", "4i", 0, 0.3292, 0], ["Ti", "4j", 0, 0.1712, 0.5], ["In", "2c", 0.5, 0, 0.5]], "relaxed_in": "r²SCAN", "before_relaxation": {"source": "a calculated one from the Alexandria database", "space_group": "Cmmm", "cell": {"a": 4.345, "b": 13.354, "c": 4.234}, "sites": [["Hf", "2a", 0, 0, 0], ["Hf", "4i", 0, 0.3308, 0], ["Ti", "4j", 0, 0.1741, 0.5], ["In", "2c", 0.5, 0, 0.5]]}}, "values": {"formation_energy_eV_per_atom": -0.1, "energy_above_hull_meV_per_atom": 31, "cohesive_energy_eV_per_atom": 5.24, "band_gap_eV": 0.0, "states_at_fermi_level_per_eV_per_atom": 0.66, "unenhanced_sommerfeld_coefficient_mJ_per_K2_per_mol_of_atoms": 1.56, "density_g_per_cm3": 10.02, "volume_Å3_per_atom": 20.61, "magnetic_order": "antiferromagnetic", "kind_of_order_is_decided_in_this_method": true, "net_moment_μB_per_formula_unit": 0.0, "formation_energy_with_spin_orbit_eV_per_atom": -0.104, "band_gap_with_spin_orbit_eV": 0.0, "states_at_fermi_level_with_spin_orbit_per_eV_per_atom": 0.7, "dimensions_of_bonding": 3, "is_polar": false, "nearest_neighbours_Å": {"Hf–Ti": 2.93, "Hf–In": 3.01}, "neighbours": {"Hf1": "4 In at 3.01 Å, 4 Ti at 3.07 Å and 4 Hf at 3.29 Å [cuboctahedron]", "Hf2": "6 Ti (2 at 2.93 and 4 at 3.01 Å), 2 In at 3.07 Å and 4 Hf (2 at 3.17 and 2 at 3.29 Å) [cuboctahedron]", "Ti": "8 Hf (2 at 2.93, 4 at 3.01 and 2 at 3.07 Å), 2 Ti at 3.16 Å and 2 In at 3.29 Å [cuboctahedron]", "In": "8 Hf (4 at 3.01 and 4 at 3.07 Å) and 4 Ti at 3.29 Å [cuboctahedron]"}, "shortest_distances_of_other_pairs_Å": {"In–In": 3.91}, "lowest_mixture_of_other_formulas": [{"formula": "Hf3In", "space_group": "I4/mmm", "share_of_atoms": 0.518, "formation_energy_eV_per_atom": -0.185, "structure_is_by_analogy": true}, {"formula": "HfTi2", "space_group": "P6/mmm", "share_of_atoms": 0.333, "formation_energy_eV_per_atom": -0.017, "structure_is_from": "OQMD"}, {"formula": "Ti3In", "space_group": "I4/mmm", "share_of_atoms": 0.148, "formation_energy_eV_per_atom": -0.197, "structure_is_from": "the Materials Project"}], "energy_above_that_mixture_meV_per_atom": 31}, "run_times": {"relaxation_and_ground_state": ["The learned potential PET-MAD, first guess at the structure, which DFT may not use (6 atoms): 12 s on 4 vCPUs (AMD EPYC).", "r²SCAN single point, 31 runs: from 8 s (6 atoms, 280 k-points, light settings) to 77 s (6 atoms, 720 k-points, spin-polarised) on 4 vCPUs (AMD EPYC), summing to 12 min.", "r²SCAN single point, 2 runs (12 atoms, spin-polarised): 18 s (135 k-points, light settings) and 31 s (384 k-points) on 16 vCPUs (AMD EPYC).", "r²SCAN relaxation, 8 runs (spin-polarised): from 16 s (6 atoms, 288 k-points, 7 steps) to 45 s (12 atoms, 144 k-points, 7 steps) on 16 vCPUs (AMD EPYC), summing to 3.5 min.", "r²SCAN relaxation (6 atoms, 288 k-points, 2 steps): 14 s on 4 vCPUs (AMD EPYC).", "r²SCAN single point with band energies (12 atoms, 384 k-points, bands at 176 k-points, spin-polarised): 72 s on 16 vCPUs (AMD EPYC).", "r²SCAN single point with density of states (12 atoms, 135 k-points, 1,080-point k-mesh for the density of states, spin-polarised): 37 s on 16 vCPUs (AMD EPYC).", "r²SCAN+SOC single point with density of states (12 atoms, 135 k-points, 1,080-point k-mesh for the density of states): 1.7 min on 16 vCPUs (AMD EPYC).", "Together these used 2.9 vCPU-hours."]}}